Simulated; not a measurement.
{"formula": "Sc6Mg5In", "space_group": "Cmmm", "property": "electric field gradients and quadrupole couplings", "method": {"name": "r²SCAN", "program": "dft", "known_error": "In our tests on 74 crystals, none a known magnet or with a U, 83 quadrupole couplings lay typically 10% from the measured ones, but small ones can be far off, and in four salts with nearly degenerate d orbitals Fe's Mössbauer splittings were mostly 1.6 to 3 times too large."}, "notes": ["The gradients are for atoms at rest. Vzz is the tensor's principal value of largest size. A coupling is the size of eQVzz/h, for the isotope's tabulated quadrupole moment Q (Stone, IAEA, INDC(NDS)-0833, 2021). A site's number counts its element's sites in the structure's order.", "Spin–orbit coupling is left out, which can move the gradients at and beside In. In our tests it moved some heavy elements' by next to nothing, and Bi's in Bi₂Se₃ by over half.", "The gradients are those of the magnetic state, whose order, uneven filling of the orbitals or slight distortion can give a site a gradient or an asymmetry that the structure's symmetry forbids. Where it makes a site's atoms differ, the largest is given. An NQR line leaves out the hyperfine field of that order, which would split it."], "caution": "Some of these results are doubtful; see the notes after them.", "structure": {"cell": {"a": 5.082, "b": 15.257, "c": 7.111}, "sites": [["Sc", "4k", 0, 0, 0.2497], ["Sc", "8n", 0, 0.3337, 0.2498], ["Mg", "2b", 0.5, 0, 0], ["Mg", "4i", 0, 0.1665, 0], ["Mg", "4j", 0, 0.1698, 0.5], ["In", "2c", 0.5, 0, 0.5]], "relaxed_in": "r²SCAN", "starting_structure": "a calculated one from the Alexandria database"}, "values": {"sites": {"Sc1": {"Vzz_1e21_V_per_m2": 0.32, "asymmetry": 0.3, "isotope": "45Sc", "quadrupole_coupling_size_MHz": 1.69, "highest_NQR_line_MHz": 0.358}, "Sc2": {"Vzz_1e21_V_per_m2": 0.33, "asymmetry": 0.37, "isotope": "45Sc", "quadrupole_coupling_size_MHz": 1.78, "highest_NQR_line_MHz": 0.375}, "Mg1": {"Vzz_1e21_V_per_m2": 1.0, "asymmetry": 0.04, "isotope": "25Mg", "quadrupole_coupling_size_MHz": 4.81, "highest_NQR_line_MHz": 1.44}, "Mg2": {"Vzz_1e21_V_per_m2": -0.03}, "Mg3": {"Vzz_1e21_V_per_m2": -0.36, "asymmetry": 0.25, "isotope": "25Mg", "quadrupole_coupling_size_MHz": 1.74, "highest_NQR_line_MHz": 0.516}, "In": {"Vzz_1e21_V_per_m2": -1.22, "asymmetry": 0.61, "Vzz_axis": "along c", "isotope": "115In", "quadrupole_coupling_size_MHz": 22.7, "highest_NQR_line_MHz": 3.67}}}, "ground_state": {"method": "r²SCAN", "program": "dft", "energy_above_hull_meV_per_atom": 3, "magnetic_order": "antiferromagnetic", "kind_of_order_is_decided_in_this_method": false}, "notes_on_the_results": {"notes": ["By Löwdin's projections, In's p orbital along the axis of Vzz holds 1.12 electrons, and the two across it 1.11 each on average. These counts move charge from anions to cations, so they compare only between sites with like neighbours, and to about 0.03 electron. In our tests an imbalance of under 0.2 electron followed the gradient poorly.", "At Sc1, Sc2, Mg1, Mg2 and Mg3, a coarser mesh of k-points may change the gradient by up to a quarter, or by 0.04 × 10²¹ V/m² where it is small.", "At Mg2 the asymmetry comes out as 0.71, and 25Mg's coupling and highest NQR line as 0.146 and 0.04 MHz. Only Vzz is given as a value, and it shows only that the gradient is near zero, since in a metal so small a one may be mostly the k-mesh's noise.", "The remaining notes are on the crystal's structure and ground state.", "The magnetic order is undecided, since the lowest states are too close to rank with confidence. DFT often gives a metal weak moments that the real one lacks, so this one's may not be real.", "In its magnetic order, a distortion strains the crystal by up to 1.0% and shifts atoms by up to 0.01 Å, which is averaged out in the structure that is given."]}, "run_times": {"this_property": ["r²SCAN single point with electric field gradients (24 atoms, 350 k-points, spin-polarised): 21 min on 32 vCPUs (Intel Xeon).", "r²SCAN single point with electric field gradients (24 atoms, 160 k-points, spin-polarised): 3.2 min on 16 vCPUs (AMD EPYC).", "r²SCAN single point (24 atoms, 210 k-points, spin-polarised): 4.7 min on 16 vCPUs (AMD EPYC).", "Together these used 14 vCPU-hours."]}}